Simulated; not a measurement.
{"formula": "Au3F8", "space_group": "P2_1/c", "property": "pair of antisites", "of": {"defect": "Au and F on each other's sites", "charge": 0}, "method": {"name": "r²SCAN+rVV10 supercell, relaxed in a fixed cell", "program": "dft", "known_error": "It wasn't checked against measurement; in our tests larger cells changed it by up to 0.52 eV, and may change it by more where the two atoms aren't neighbours or leave their sites."}, "notes": ["Two nearby atoms of unlike elements, from among Au and F, were exchanged in a ferromagnetic supercell of 88 atoms that repeats every 11.3 Å, and all atoms were relaxed in the fixed cell.", "Only the neutral defect was calculated, though in a crystal with a gap a charged one may cost less.", "An element's sites are numbered in the order in which the structure lists them.", "The values leave out spin–orbit coupling.", "The remaining notes are on the crystal's structure and ground state.", "Without a U, the gap in r²SCAN+rVV10 of a compound with moments on an open d shell can be several times too narrow.", "r²SCAN+rVV10 can choose the wrong magnetic order, or give one to a crystal that really has none."], "caution": "Some of these results are doubtful; see the notes after them.", "values": {"energy_to_exchange_two_nearby_atoms_eV": 2.68}, "structure": {"cell": {"a": 5.117, "b": 10.645, "c": 7.63, "beta": 132.19}, "sites": [["Au", "2a", 0, 0, 0], ["Au", "4e", 0.1346, 0.1805, 0.4523], ["F", "4e", 0.0545, 0.6553, 0.7052], ["F", "4e", 0.1832, 0.5976, 0.3599], ["F", "4e", 0.3384, 0.0223, 0.6067], ["F", "4e", 0.4178, 0.2306, 0.2468]], "relaxed_in": "r²SCAN+rVV10", "starting_structure": "a measured one from the Crystallography Open Database"}, "ground_state": {"method": "r²SCAN+rVV10", "program": "dft", "energy_above_hull_meV_per_atom": 0, "magnetic_order": "ferromagnetic", "kind_of_order_is_decided_in_this_method": false}, "notes_on_the_results": {"notes": ["Those differ slightly, which adds to the error of any difference between the runs, and can by itself fail a check.", "The cheapest pair that stays exchanged is Au1–F2 (2.11 Å), whose exchange takes 2.68 eV.", "The mean distance to the atoms that were nearest to each site goes from 2.14 to 2.61 Å with F on Au1's site (3 F and 1 Au, which end at 1.87 to 3.15 Å) and from 2.04 to 2.18 Å with Au on F2's site (1 F and 1 Au, which end at 1.87 to 2.49 Å). Those atoms are each site's nearest before the swap, and needn't be so afterwards. The distances that shorten by 0.4 Å or more, to under 3.6 Å, are 1 Au–F from 2.84 to 2.08 Å, 1 Au–F from 2.86 to 2.44 Å, 1 Au–Au from 4.18 to 3.50 Å, 1 Au–F from 3.18 to 2.69 Å, 1 Au–F from 3.35 to 2.87 Å, 1 Au–F from 3.54 to 3.01 Å and 5 more, which may include new bonds. In all, 1 F and 1 Au move by 0.9 to 1.0 Å.", "The exchanged atoms' moments: Au +0.0 μB, against +0.6 on its own site. Each is counted in a sphere whose size follows the atom's shortest bond, so part of a change can come from that. It changes the crystal's net moment by −2.00 μB. The crystal's gap in r²SCAN+rVV10 is 1.16 eV, and the swap leaves 1.0 empty states in it, about 0.8 eV above the valence band, and 1.0 empty states about 0.1 eV above the valence band. Further empty levels lie down to about 0.2 eV under the conduction band, and its filled levels lie up to about 0.2 eV above the valence band.", "A learned potential (PET-OMat) gave DFT its first guesses, and found no other low minimum by pushing the atoms around this pair, leaving aside any in which it goes back. Also relaxed: Au1–F1 (2.16 Å), 0.04 eV higher; Au2–F1 (3.09 Å), 0.35 eV higher; Au1–F3 (2.62 Å), 0.47 eV higher; Au1–F4 (2.96 Å), 0.68 eV higher; Au2–F1 (3.35 Å) from a pushed guess, 1.29 eV higher; Au2–F3 (1.91 Å), 1.58 eV higher; Au2–F4 (2.91 Å), 1.65 eV higher; Au2–F4 (2.81 Å), 1.93 eV higher; Au2–F1 (3.35 Å) from its first guess, 2.18 eV higher; Au2–F3 (3.04 Å), 2.33 eV higher. Au2–F1 (1.97 Å) and Au2–F4 (1.92 Å) don't count, since on relaxing one of the two atoms goes back to its own site. A further pair was relaxed only with that potential, which puts Au2–F2 (1.97 Å) higher, though it can misrank them. The relaxation kept any symmetry that the pair has, which may be all that stops its atoms from going back.", "The remaining notes are on the crystal's structure and ground state.", "The magnetic order is undecided, since the lowest states are too close to rank with confidence.", "The gap depends on the order: in r²SCAN+rVV10 and on the same k-points, another state, with opposed spins and no net moment, has a gap that is 0.07 eV wider."]}, "run_times": {"this_property": ["The learned potential PET-OMat, relaxations of a supercell with an antisite pair, 2 runs (88 atoms): 2.2 min (5 defect positions) and 2.5 min (8 defect positions) on 16 vCPUs (Intel Xeon).", "r²SCAN+rVV10 relaxation in a fixed cell, 13 runs (88 atoms, 5 k-points, spin-polarised): from 85 s (6 steps) to 3.5 min (16 steps) on 16 vCPUs (AMD EPYC), summing to 31 min.", "r²SCAN+rVV10 single point, 20 runs (spin-polarised): from 16 s (22 atoms, 80 k-points) to 3.0 min (88 atoms, 20 k-points) on 16 vCPUs (AMD EPYC), summing to 22 min.", "r²SCAN+rVV10 single point (22 atoms, 20 k-points, spin-polarised): 17 s on 4 vCPUs (AMD EPYC).", "r²SCAN+rVV10 relaxation in a fixed cell, 2 runs (88 atoms, 5 k-points, spin-polarised): 75 min (33 steps) and 89 min (31 steps) on 16 vCPUs (AMD EPYC).", "Together these used 59 vCPU-hours.", "Its runs, timed or not, include those on the perfect crystal."]}}